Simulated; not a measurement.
{"formula": "CoRh5", "space_group": "P4/mmm", "property": "magnetocrystalline anisotropy and orbital moments", "method": {"name": "r²SCAN with spin–orbit coupling, in the projected form, by second variation, summed by tetrahedra", "program": "dft", "known_error": "On 20 ferromagnetic metals in our tests, given their measured structures and orders, it had the measured easy direction for 16 and the anisotropy constant within a factor of two for 10, but another order can reverse its sign. r²SCAN has no unique form for spins that can tilt. On 60 random magnets with small cells, in the DFT code but with smearing, older PAW data and coarser k-meshes, the spin–orbit part in its multicollinear form, which we trust less, differed from the projected form's by a median of 21%, and had the other sign for 6. In the projected form, second variation came within 10% of self-consistent runs for 56 of the 58 of those that had both."}, "notes": ["The anisotropy is for 0 K, and includes the dipolar energy. We haven't tested the orbital moments against measurements.", "An element's sites are numbered as they come in the structure.", "The remaining notes are on the crystal's structure and ground state.", "r²SCAN puts the magnetic metals Cr, Fe and Co too low in energy beside many of their compounds, so one that has been made can seem unstable, most of all where that element is among its competing phases.", "r²SCAN can give a metal moments that are too large, or that the real one lacks, and can choose the wrong order."], "values": {"anisotropy_constant_MJ_per_m3": 0.71, "anisotropy_energy_meV_per_magnetic_atom": 0.36, "easy_axis": "c", "direction_is_clear_of_the_k_point_error": true, "orbital_moments_μB": {"spins along c": {"Co": 0.096, "Rh2": 0.005, "Rh3": 0.026}, "spins along a": {"Co": 0.086, "Rh2": 0.009, "Rh3": 0.039}}}, "structure": {"cell": {"a": 2.683, "c": 11.129}, "sites": [["Co", "1a", 0, 0, 0], ["Rh", "1d", 0.5, 0.5, 0.5], ["Rh", "2g", 0, 0, 0.3299], ["Rh", "2h", 0.5, 0.5, 0.1567]], "relaxed_in": "r²SCAN", "starting_structure": "a calculated one from the Alexandria database"}, "ground_state": {"method": "r²SCAN", "program": "dft", "energy_above_hull_meV_per_atom": 28, "magnetic_order": "antiferromagnetic"}, "notes_on_the_results": {"notes": ["In the calculated order, spins are parallel out to 11.06 Å, and opposed in all of the Co–Co pairs at 11.13 Å and in none at 11.38 Å. The real crystal's pattern can be another.", "Spin–orbit coupling is added to the collinear state by second variation. In r²SCAN the spin moments within atomic spheres are Co ±2.21, Rh2 ±0.04, Rh3 ±0.52 μB. The magnetic atoms are taken to be those of Co.", "The easy axis is c. Spins at right angles to it, along a, cost 0.356 meV per magnetic atom more, so K = 0.71 MJ/m³, to within about 0.05 from the k-points and how they are summed.", "In meV per magnetic atom, the energy along a less that along c is made of +0.42 from spin–orbit coupling in second variation with smearing, +0.05 from removing the smearing and −0.11 from the dipolar fields between the atoms (without a sample's shape). Half the change in each element's spin–orbit energy is Co −0.05, Rh +0.45. That splits what two elements cause together equally between them, and would add up to the first part if second order were exact.", "Orbital moments are means over a site's atoms, projected on orthogonalised (Löwdin) atomic orbitals, in second variation, and positive where parallel to the atom's spin.", "The dipolar part is summed over the spin density of the run without spin–orbit coupling. It leaves out each atom's field on itself, taking an atom to be all the points that lie nearest to it.", "In its projected form, r²SCAN sees the spin density only along the direction that is being tested, so a tilt of the spins away from that direction has no exchange field.", "The finest k-mesh has 6,534 points. The directions' energies are summed on it by tetrahedra, which have no smearing but converge more slowly with the k-mesh. The density, the spin and orbital moments and the elements' shares have a Gaussian smearing of 0.1 eV. The PAW data and the cutoff, of 561 eV, are the defaults of the DFT code."]}, "run_times": {"this_property": ["r²SCAN single point (12 atoms, 242 k-points, spin-polarised): 12 s on 8 vCPUs (Intel Xeon).", "NumPy and SciPy, dipolar sum over the spin density: 3 s on 8 vCPUs (Intel Xeon).", "r²SCAN single point with force-theorem magnetic anisotropy, continued from the converged state, 3 runs (12 atoms, 242 k-points, spin-polarised): from 39 s to 4.4 min (6,534-point k-mesh for the non-self-consistent bands) on 8 vCPUs (Intel Xeon), summing to 6.8 min.", "Together these used 56 vCPU-minutes."]}}